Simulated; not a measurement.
{"material": "amorphous SiO₂/largely crystalline HfO₂ with an oxide layer of 50% Cs and 50% Nb", "family": "dipole layers between amorphous silica and largely crystalline hafnia", "design": {"dopant": "Cs", "codopant": "Nb", "share": 50}, "added_cations_1e14_per_cm2": {"Cs": 3.63, "Nb": 3.63}, "method": "Learned potentials made this structure. NEP89 quenched the two films, and PET-MAD relaxed them, and then, with every mass set to 25 u, melted the middle of the stack at 5000 K, held it at 3200 K for 4.5 ps, cooled it to 1400 K in 9 ps and then to 100 K, and relaxed it. r²SCAN at 500 eV (PAW, Γ point, dipole correction) then relaxed it for up to 12 steps, towards 0.12 eV/Å. Atoms tagged 0 stayed where the potentials put them, and those tagged 2 moved as one body. The undoped stacks' and crystalline oxides' values were calculated beforehand in the DFT code, with the same PAW files. A threshold shift is the vacuum step of a blank, which is the same stack with a layer of HfO₂, less this stack's.", "check_against_measurements": "This method missed its check: for six elements, differences between mean shifts were 0.32 V off, where 0.25 was allowed and predicting no change gives 0.44. That supports a large change's direction, and not its size. The other quantities are unchecked. No measured shift was compared for Cs. No measured shift was compared for Nb.", "limits": "There is no silicon channel, gate metal or fixed charge, and the layer was put at the interface by hand. The potentials have no explicit long-range electrostatics. PET-MAD's energies favour large dipoles more than r²SCAN's do, so it probably exaggerates differences between layers. The slab's free faces can set its gap. The melt's height is fixed by an assumed volume for each oxide, which the added thickness mostly repeats.", "note": "This is one small glass. Its step scatters from glass to glass by 0.6 to 1.2 V, depending on the layer, so only the mean of many is a prediction. A state's shares are as the DFT code divides it among the atoms, and another division would give other shares.", "zero_of_the_shifts": "The blank only adds HfO₂ to HfO₂, which should shift nothing, yet its vacuum step lies 0.26 ± 0.05 V from that of the stack with no layer, for an unknown cause. So the zero of these shifts is unsure by about that much, and those from the blank were mostly more negative than the measured ones.", "threshold_shift_of_all_cells_V": {"mean": -1.12, "standard_error": 0.103, "cells": 126, "mean_from_the_stack_with_no_layer": -0.86}, "r2SCAN": {"vacuum_step_hafnia_less_silica_eV": -0.267, "slab_gap_eV": 3.834, "highest_filled_state_shares": {"O": 0.95, "Si": 0.0, "Hf": 0.05, "Nb": 0.01, "Cs": 0.0}, "lowest_empty_state_shares": {"O": 0.35, "Si": 0.0, "Hf": 0.1, "Nb": 0.54, "Cs": 0.01}, "threshold_shift_V": -1.656, "largest_force_left_eV_per_angstrom": 0.074, "dopants": {"Cs": {"effective_coordination_number": 7.31, "oxygen_bond_angstrom": 3.185, "share_of_its_oxygens_on_Si": 0.5, "share_of_its_oxygens_on_Hf": 0.43}, "Nb": {"effective_coordination_number": 4.78, "oxygen_bond_angstrom": 1.94, "share_of_its_oxygens_on_Si": 0.0, "share_of_its_oxygens_on_Hf": 0.84}}, "Si_O_Si_bridges": 48, "oxygens_on_one_Si": 1, "O_O_bonds": 0}, "structure_from_the_learned_potentials": {"cell_angstrom": [10.5, 10.5, 30.0], "elements": "O O O O O Si O Si O O O O Si O Si O Si O Si O O O O Si O Si Si Si O Si O O O Si O Si Si O Si Si O O Si O O Si O Si O O O O O O O Si Si O O O O Si O O O O O O Si O O Si O O O O Hf O Hf Hf Hf Hf O O O O O O O Hf O O O O O O Hf O Hf Hf O O O O O O Hf O O O O Hf O Hf O O O Hf O Hf O O O O Hf O O O O O Hf Hf Hf O O Hf Hf O O Hf O Hf Hf Hf O Nb O Cs O Nb Nb O O Cs Cs O O O Nb O Cs O O O", "tags": "11101000101010011001111111101001000111111101001000110011101000000100001011211122222121222121112122121111212211212121222222112212221211111211211211111111111111111111", "positions_angstrom": [[4.027, 1.975, 10.088], [2.631, 7.778, 9.95], [5.862, 5.753, 11.539], [7.817, 4.798, 7.974], [0.201, 4.056, 12.07], [1.522, 1.25, 6.224], [5.402, 3.393, 7.718], [4.64, 0.647, 6.355], [3.912, 4.597, 16.023], [2.52, 8.545, 5.404], [4.116, 4.745, 9.749], [1.077, 5.396, 6.704], [4.399, 0.543, 9.401], [9.558, 6.74, 7.936], [8.636, 4.002, 6.818], [9.488, 0.979, 9.395], [2.993, 7.752, 11.538], [3.071, 0.876, 6.11], [10.462, 2.067, 8.577], [4.205, 8.712, 12.014], [1.73, 8.269, 12.42], [7.676, 6.7, 9.892], [4.355, 0.952, 12.484], [9.838, 5.252, 11.406], [10.336, 1.391, 11.823], [0.171, 8.263, 11.917], [5.138, 10.058, 12.001], [1.106, 8.886, 6.121], [8.365, 5.337, 12.095], [4.436, 5.568, 5.723], [0.708, 10.421, 5.661], [0.751, 2.824, 9.794], [4.964, 9.688, 5.721], [10.241, 6.297, 6.516], [1.336, 2.779, 5.618], [7.954, 9.163, 13.017], [4.426, 5.089, 11.288], [8.321, 10.315, 11.765], [3.761, 2.234, 11.671], [9.611, 0.245, 10.884], [3.365, 6.186, 11.869], [9.592, 4.926, 9.845], [2.011, 4.146, 6.25], [0.022, 9.383, 10.722], [1.316, 8.785, 7.748], [4.153, 4.334, 8.202], [2.199, 2.38, 12.01], [5.995, 3.208, 6.193], [0.04, 7.7, 5.738], [4.352, 5.691, 7.343], [0.004, 6.715, 11.451], [9.653, 8.66, 13.078], [7.597, 3.036, 6.088], [9.241, 5.176, 5.849], [3.006, 10.221, 9.305], [0.74, 2.664, 11.395], [7.32, 6.428, 11.465], [9.753, 3.099, 7.559], [7.368, 7.749, 12.34], [5.626, 4.54, 5.328], [3.855, 8.33, 7.643], [4.02, 8.399, 6.013], [4.667, 7.1, 5.277], [5.421, 1.825, 5.589], [1.115, 1.322, 7.769], [5.444, 10.316, 10.412], [2.792, 3.655, 7.604], [5.012, 0.698, 7.939], [2.661, 8.774, 8.665], [3.067, 4.83, 5.209], [4.426, 3.666, 12.096], [8.626, 5.834, 8.904], [2.3, 8.316, 20.931], [5.58, 5.631, 21.034], [2.266, 2.084, 24.79], [8.84, 2.543, 17.155], [3.991, 9.433, 20.695], [9.414, 8.263, 20.687], [7.516, 8.481, 24.363], [2.264, 5.895, 23.268], [0.516, 8.482, 24.366], [0.516, 3.231, 24.365], [7.516, 7.008, 22.975], [9.278, 3.081, 21.247], [0.515, 9.733, 22.781], [9.294, 0.253, 20.894], [0.516, 1.76, 22.976], [5.767, 7.336, 24.789], [0.516, 4.483, 22.783], [5.687, 6.725, 19.292], [9.264, 9.775, 24.736], [2.638, 2.589, 17.476], [2.311, 5.633, 21.188], [8.443, 4.938, 18.837], [9.265, 2.084, 24.789], [3.485, 5.119, 18.958], [4.016, 8.481, 24.366], [7.515, 1.759, 22.975], [5.882, 1.527, 19.552], [5.765, 5.895, 23.267], [0.538, 5.535, 19.128], [2.157, 3.126, 20.848], [7.658, 2.464, 19.354], [0.716, 0.219, 18.953], [2.265, 7.335, 24.791], [7.539, 7.321, 19.681], [5.765, 0.646, 23.265], [9.266, 7.334, 24.791], [5.688, 0.355, 21.162], [5.667, 8.352, 20.775], [4.013, 4.481, 22.784], [0.564, 9.515, 20.576], [7.515, 9.732, 22.779], [2.206, 6.766, 19.565], [4.014, 9.731, 22.782], [4.234, 0.008, 18.897], [2.263, 9.776, 24.74], [2.265, 0.646, 23.266], [0.516, 7.009, 22.976], [9.266, 0.646, 23.264], [5.765, 2.085, 24.79], [5.765, 4.527, 24.741], [5.795, 2.614, 17.383], [0.649, 7.978, 19.051], [7.515, 3.231, 24.366], [4.016, 1.759, 22.976], [9.152, 10.411, 17.19], [4.015, 7.008, 22.979], [7.513, 4.482, 22.782], [2.262, 4.526, 24.742], [7.724, 4.083, 20.723], [9.266, 5.896, 23.266], [7.568, 9.221, 20.703], [9.279, 5.645, 21.104], [5.884, 3.09, 20.966], [2.09, 1.746, 19.328], [4.043, 4.109, 20.766], [9.265, 4.524, 24.739], [2.334, 0.39, 21.022], [9.265, 1.192, 18.747], [5.766, 9.777, 24.739], [0.364, 4.125, 20.681], [7.809, 9.111, 16.704], [4.016, 3.231, 24.367], [4.096, 2.515, 19.456], [9.435, 6.844, 19.219], [3.48, 8.942, 16.213], [6.798, 1.933, 14.485], [6.088, 7.87, 17.471], [4.171, 3.759, 17.543], [7.495, 3.851, 17.464], [6.051, 10.251, 16.541], [7.32, 10.366, 19.075], [5.394, 6.65, 14.664], [0.537, 4.358, 16.222], [8.952, 7.518, 17.535], [7.954, 9.138, 14.716], [7.524, 4.667, 15.905], [4.724, 9.276, 17.407], [5.884, 4.924, 18.333], [0.951, 10.116, 15.335], [0.286, 2.676, 19.144], [3.917, 7.856, 18.956], [6.334, 9.87, 13.026]]}, "structure_after_r2SCAN": {"cell_angstrom": [10.5, 10.5, 30.0], "elements": "O O O O O Si O Si O O O O Si O Si O Si O Si O O O O Si O Si Si Si O Si O O O Si O Si Si O Si Si O O Si O O Si O Si O O O O O O O Si Si O O O O Si O O O O O O Si O O Si O O O O Hf O Hf Hf Hf Hf O O O O O O O Hf O O O O O O Hf O Hf Hf O O O O O O Hf O O O O Hf O Hf O O O Hf O Hf O O O O Hf O O O O O Hf Hf Hf O O Hf Hf O O Hf O Hf Hf Hf O Nb O Cs O Nb Nb O O Cs Cs O O O Nb O Cs O O O", "tags": "11101000101010011001111111101001000111111101001000110011101000000100001011211122222121222121112122121111212211212121222222112212221211111211211211111111111111111111", "positions_angstrom": [[3.967, 2.013, 10.046], [2.621, 7.774, 9.934], [5.882, 5.782, 11.516], [7.817, 4.798, 7.974], [0.177, 4.101, 12.053], [1.522, 1.25, 6.224], [5.402, 3.393, 7.718], [4.64, 0.647, 6.355], [3.67, 5.198, 15.496], [2.52, 8.545, 5.404], [4.119, 4.771, 9.74], [1.077, 5.396, 6.704], [4.359, 0.576, 9.384], [9.558, 6.74, 7.936], [8.636, 4.002, 6.818], [9.48, 1.001, 9.359], [2.978, 7.759, 11.524], [3.071, 0.876, 6.11], [10.462, 2.067, 8.577], [4.168, 8.753, 11.966], [1.707, 8.264, 12.396], [7.69, 6.724, 9.875], [4.277, 0.977, 12.433], [9.832, 5.302, 11.377], [10.34, 1.431, 11.789], [0.168, 8.287, 11.849], [5.083, 10.107, 11.956], [1.106, 8.886, 6.121], [8.386, 5.436, 12.099], [4.436, 5.568, 5.723], [0.708, 10.421, 5.661], [0.752, 2.846, 9.776], [4.964, 9.688, 5.721], [10.241, 6.297, 6.516], [1.336, 2.779, 5.618], [7.937, 9.297, 12.908], [4.445, 5.118, 11.282], [8.314, 10.383, 11.648], [3.734, 2.278, 11.639], [9.636, 0.282, 10.835], [3.372, 6.203, 11.853], [9.564, 4.904, 9.838], [2.011, 4.146, 6.25], [0.067, 9.439, 10.677], [1.316, 8.785, 7.748], [4.153, 4.334, 8.202], [2.186, 2.477, 12.002], [5.995, 3.208, 6.193], [0.04, 7.7, 5.738], [4.352, 5.691, 7.343], [0.022, 6.752, 11.326], [9.607, 8.662, 12.965], [7.597, 3.036, 6.088], [9.241, 5.176, 5.849], [2.979, 10.235, 9.28], [0.73, 2.718, 11.379], [7.319, 6.502, 11.457], [9.753, 3.099, 7.559], [7.333, 7.854, 12.271], [5.626, 4.54, 5.328], [3.855, 8.33, 7.643], [4.02, 8.399, 6.013], [4.667, 7.1, 5.277], [5.421, 1.825, 5.589], [1.115, 1.322, 7.769], [5.411, 10.356, 10.375], [2.792, 3.655, 7.604], [5.012, 0.698, 7.939], [2.661, 8.774, 8.665], [3.067, 4.83, 5.209], [4.456, 3.681, 12.057], [8.626, 5.834, 8.904], [2.158, 9.016, 20.446], [5.44, 6.314, 20.528], [2.124, 2.806, 24.29], [8.726, 3.279, 16.689], [3.84, 10.133, 20.208], [9.275, 8.967, 20.259], [7.373, 9.204, 23.862], [2.122, 6.618, 22.767], [0.373, 9.205, 23.865], [0.373, 3.954, 23.865], [7.373, 7.731, 22.474], [9.155, 3.772, 20.74], [0.372, 10.456, 22.28], [9.132, 0.961, 20.346], [0.374, 2.482, 22.475], [5.624, 8.059, 24.289], [0.374, 5.206, 22.282], [5.55, 7.424, 18.81], [9.121, 10.498, 24.236], [2.495, 3.229, 16.988], [2.163, 6.337, 20.687], [8.24, 5.639, 18.376], [9.122, 2.806, 24.288], [3.301, 5.796, 18.45], [3.874, 9.204, 23.866], [7.372, 2.481, 22.474], [5.724, 2.226, 19.038], [5.622, 6.618, 22.767], [0.384, 6.243, 18.646], [2.026, 3.82, 20.371], [7.51, 3.129, 18.861], [0.614, 0.922, 18.481], [2.122, 8.057, 24.291], [7.388, 8.017, 19.258], [5.622, 1.368, 22.764], [9.123, 8.057, 24.29], [5.573, 1.05, 20.647], [5.497, 9.037, 20.314], [3.871, 5.204, 22.284], [0.428, 10.216, 20.095], [7.372, 10.455, 22.279], [2.067, 7.47, 19.075], [3.871, 10.454, 22.281], [4.064, 0.719, 18.398], [2.12, 10.499, 24.239], [2.122, 1.369, 22.765], [0.373, 7.732, 22.476], [9.123, 1.369, 22.764], [5.623, 2.808, 24.289], [5.622, 5.25, 24.241], [5.654, 3.298, 16.887], [0.503, 8.691, 18.589], [7.373, 3.953, 23.865], [3.873, 2.482, 22.476], [9.055, 11.167, 16.772], [3.872, 7.73, 22.478], [7.37, 5.205, 22.282], [2.12, 5.248, 24.242], [7.581, 4.758, 20.24], [9.123, 6.618, 22.766], [7.395, 9.912, 20.223], [9.138, 6.339, 20.612], [5.737, 3.783, 20.455], [1.972, 2.442, 18.847], [3.896, 4.814, 20.27], [9.122, 5.247, 24.238], [2.203, 1.093, 20.542], [9.185, 1.95, 18.304], [5.623, 10.499, 24.238], [0.243, 4.828, 20.195], [7.689, 9.824, 16.478], [3.873, 3.953, 23.866], [3.958, 3.228, 18.957], [9.303, 7.552, 18.814], [3.37, 9.59, 15.718], [6.991, 2.373, 14.046], [5.961, 8.586, 17.064], [4.004, 4.431, 17.04], [7.341, 4.538, 16.976], [5.915, 10.919, 16.034], [7.124, 10.949, 18.521], [5.329, 7.225, 14.51], [0.404, 5.069, 15.718], [8.814, 8.195, 17.134], [8.031, 9.572, 14.536], [7.419, 5.317, 15.4], [4.583, 9.98, 16.923], [5.687, 5.652, 17.76], [0.759, 10.533, 15.025], [0.179, 3.398, 18.642], [3.774, 8.552, 18.465], [6.31, 9.961, 12.92]]}, "run_times": ["melt and quench of 2 cells with the learned potential PET-MAD, 64 runs (164 atoms): 2,175 to 7,073 s each on 4 vCPUs (AMD EPYC, Intel Xeon).", "r²SCAN relaxation, 127 runs (164 atoms): 113 to 1,420 s each on 16 vCPUs (AMD EPYC, Intel Xeon).", "HSE06 single point, 4 runs (164 atoms): 481 to 994 s each on 16 vCPUs (AMD EPYC, Intel Xeon)."]}